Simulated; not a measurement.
{"subject": "A step of wet etching: the Ge–Ge bond of Ge(GeH₃)(SiH₃)(OH)–GeH₃, attacked in water by HF₂⁻, with 3 further water molecules", "context": "The cluster is a free molecule that stands for one site of SiGe, with no lattice to hold it. The etchant is met in buffered and dilute HF. Clusters and etchants are crossed systematically, so this needn't be a workable etch, and one step's rate isn't a film's etch rate.", "cluster_smiles": "[OH][Ge:1]([SiH3])([GeH3])[GeH3:2]", "etchant_smiles": "[F-:3].F", "numbered_atoms": "1 is the centre, 2 leaves it, and 3 or an atom like it attacks. Protons on N, O, S and halogens are free to move, so the names are of the starting forms.", "total_charge": -1, "method": {"search": "A learned potential (OrbMol-v2), with a correction for the solvent that we fitted to DFT, searched at random for the complexes, intermediates and saddles, with protons passing directly or by way of the other molecules. It kept only paths on which the named etchant breaks the named bond, though a water may bind the centre too, and which leave the cluster's other bonds whole. So an attack by another of the molecules, on another bond or on a capping group may be faster. Most of that search ran on a quicker network that we taught to copy the potential, which then refined the lowest. All structures are closed shells, so no path by way of radicals, or of the solid's own electrons and holes, was searched.", "structures_and_vibrations": "B3LYP-D4 in PySCF, in a C-PCM continuum of water with SMD's radii (but at least 2 Å for metals), then converged the lowest candidates, followed each saddle downhill to both its ends by relaxations in short steps, and gave the vibrations, by differences of its forces. Its basis is def2-SVP on H to F, and def2-TZVP on heavier atoms without the main groups' f functions, with diffuse functions on N, chalcogens and halogens. Every structure, vibration and energy here is from DFT or beyond. ", "energies": "Final energies are single points by PySCF, in the def2-TZVPD basis with density fitting, in SMD's continuum of water at 25 °C, with SMD18's radii for Br and I and at least 2 Å for each metal. Elements past Kr have def2's scalar-relativistic core potentials, and there is no other relativity, no spin–orbit coupling and no counterpoise correction. The second continuum is C-PCM, with 1.2 times the van der Waals radii (1.32 Å for H, and at least 2.4 Å for metals) and no surface tensions. The values in a vacuum are on the same structures. There most ions with two or more negative charges don't bind their last electrons, which only the basis holds in. CCSD(T) is a composite estimate of its basis limit in a vacuum, with ωB97M-V's solvation energy added: Hartree–Fock in quadruple zeta, MP2's correlation extrapolated from triple and quadruple zeta (both by PySCF), and Psi4's DLPNO-CCSD(T) less its local MP2 in triple zeta, with its normal cut-offs, but for a tight one on pairs and looser ones on triples. The bases are jun-cc-pV(n+d)Z for H, B to F and Al to Cl, cc-pwCVnZ for the d block, and aug-cc-pwCVnZ less its highest diffuse shell for the heavier p block, with core potentials from Cu on. The d block's outer cores and the heavier p block's d shells are correlated, and other cores are frozen. On 14 small reactions of ours, the local approximation was 0.014 eV (0.6% of their mean size) from canonical CCSD(T) on average, and at most 0.04 eV (3%), and bound every complex a little too weakly.", "charges_and_bond_orders": "Charges, Wiberg's bond orders (both in intrinsic atomic orbitals) and frontier levels are ωB97M-V's in SMD. Atoms are numbered by their lines in that point's own structure, and angles are in degrees.", "free_energies": "A free energy adds to each method's energy the zero-point and thermal terms of a rigid rotor and harmonic oscillator, with Grimme's free-rotor entropy for soft modes, at 1 mol/L. Each state is the lowest arrangement that was found for it, with no symmetry number or entropy of conformers, so values are for one bond. Changes of conformer and of hydrogen bonds, the moves of protons away from an intermediate's centre or within the reactants' and products' complexes, and a metal's uptake of water are all taken to be fast.", "barriers_and_rates": "The barrier is the largest rise in free energy along the path, from the separate reactants, their complex, or any intermediate that is reached before that rise's top. B3LYP-D4, with estimated thermal terms, judges which minima off the path are so reached. But where such a minimum seemed deep enough to raise the barrier, and its way in lay within about 30 kJ/mol of that top, ωB97M-V at 25 °C settles it for all methods. Every method's barrier is along the path that is lowest by ωB97M-V, which needn't be its own lowest. Rates are Eyring's, with no tunnelling or recrossing. The continuum is that of pure water at 25 °C at every temperature, which is a rough stand-in for a hot or concentrated bath, and its own entropy is counted in the energy. Bringing molecules together costs a gas's entropy here, so a barrier from the separate reactants probably grows too fast with temperature, by roughly 15 kJ/mol in 100 K, and these rates give no reliable activation energy."}, "known_errors": "These calculations missed their check against measurements, in every method. On 31 measured rates of molecules in water, ωB97M-V's barriers are 13 kJ/mol (17%) off on average, which is over a hundredfold in rate. It orders 49 of 53 clearly different pairs of molecules' rates rightly, but its differences are about as far off as the measured ones are large. Against 19 etch rates of Si, Ge and their compounds, each taken as one site's barrier, it's 27 kJ/mol (30%) off, and orders only 16 of 21 clear pairs rightly, so it doesn't predict selectivities. Its 22 activation energies are 30 kJ/mol (51%) too low on average. No molecule tested an oxidation, fluoride's attack on Si, or any bond of Si or Ge but Si–O, and nothing tested HfO₂, ZrO₂, a low-k film or any III–V compound but AlN. For bonds of Ge, ωB97M-V rightly makes SiGe slower than Si in TMAH, but with a barrier 40 kJ/mol (46%) too high. That of Ge in H₂O₂ is 57 (83%) too high, which wrongly makes it slower than Si there, though it really etches far faster. In our own tests, three new searches in place of the one, with an earlier and less thorough way of following them up, moved 102 barriers by 4 kJ/mol (6%) on average, 13 of them by over 10, and by at most 26. Converging and vibrating the structures again in a triple-zeta basis on every atom moved 21 smaller cases' barriers by 1.2 kJ/mol (1.4%) on average, and by at most 4. The forces leave out the grid's response. Adding it, on a finer grid, moved 34 structures' free energies by 0.3 kJ/mol on average (0.4% of a typical barrier), and by at most 3.", "separate_reactants": {"about": "The zero of every level is the cluster alone at 1 mol/L, and the etchant together with its waters at 1 mol/L, each in the continuum. The etchant's waters are arranged as in a further search, for forms with fewer hydrogen bonds, whose softer vibrations lower the free energy. ", "cluster": {"centre": "Ge2", "centre's_charge": 0.42, "centre's_neighbours": [{"atoms": "Ge2–Ge5", "group": "GeH₃, which leaves", "length_ang": 2.449, "bond_order": 0.95, "charge": 0.26}, {"atoms": "Ge2–O1", "group": "OH", "length_ang": 1.852, "bond_order": 0.73, "charge": -0.89, "hydrogen_bonds_accepted": 0, "angle_from_the_leaving_atom": 108}, {"atoms": "Ge2–Si3", "group": "SiH₃", "length_ang": 2.396, "bond_order": 0.97, "charge": 0.44, "angle_from_the_leaving_atom": 114}, {"atoms": "Ge2–Ge4", "group": "GeH₃", "length_ang": 2.449, "bond_order": 0.95, "charge": 0.26, "angle_from_the_leaving_atom": 112}], "highest_filled_eV": -8.984, "lowest_empty_eV": 0.911}, "etchant_with_its_waters": {"molecules": "HF₂⁻ + 3 H₂O", "highest_filled_eV": -11.33, "imaginary_modes_counted_as_real_per_cm": ["52i"]}}, "mechanism": "direct: no adduct of the new group was found to lie on the path", "lowest_path_found": [{"point": "the reactants' complex", "molecules": "Ge₃SiH₁₀O + HF₂⁻ + 3 H₂O", "free_energy_at_25_C_kJ_per_mol": {"ωB97M-V": 31.6, "PBE0-D3(BJ)": 28.3, "r²SCAN-D4": 23.2, "LC-ωPBE-D3(BJ)": 35.5, "ωB97M-V in C-PCM": 30.4}, "energy_without_thermal_terms_by_ωB97M-V_kJ_per_mol": -44.5, "centre": "Ge2", "centre's_charge": 0.4, "centre's_neighbours": [{"atoms": "Ge2–Ge5", "group": "GeH₃, which leaves", "length_ang": 2.447, "bond_order": 0.96, "charge": 0.27}, {"atoms": "Ge2–O1", "group": "OH", "length_ang": 1.849, "bond_order": 0.73, "charge": -0.85, "hydrogen_bonds_accepted": 1, "angle_from_the_leaving_atom": 107}, {"atoms": "Ge2–Si3", "group": "SiH₃", "length_ang": 2.395, "bond_order": 0.97, "charge": 0.44, "angle_from_the_leaving_atom": 114}, {"atoms": "Ge2–Ge4", "group": "GeH₃", "length_ang": 2.448, "bond_order": 0.95, "charge": 0.25, "angle_from_the_leaving_atom": 112}]}, {"point": "held point 1", "what": "No lower saddle was found for this part, in which Ge2–F6 forms and Ge2–Ge5 breaks. In its place this is the structure relaxed with Ge2–Ge5 held apart, from which DFT falls to the bonded side when it's let go.", "force_left_on_that_bond_eV_per_ang": 0.13, "free_energy_at_25_C_kJ_per_mol": {"ωB97M-V": 131.3, "PBE0-D3(BJ)": 135.0, "r²SCAN-D4": 127.3, "LC-ωPBE-D3(BJ)": 155.7, "ωB97M-V in C-PCM": 127.0}, "energy_without_thermal_terms_by_ωB97M-V_kJ_per_mol": 55.8, "centre": "Ge2", "centre's_charge": 0.91, "centre's_neighbours": [{"atoms": "Ge2–Ge5", "group": "GeH₃, which leaves", "length_ang": 3.996, "bond_order": 0.04, "charge": -0.39}, {"atoms": "Ge2–O1", "group": "OH", "length_ang": 1.814, "bond_order": 0.78, "charge": -0.85, "hydrogen_bonds_accepted": 1, "angle_from_the_leaving_atom": 92}, {"atoms": "Ge2–Si3", "group": "SiH₃", "length_ang": 2.403, "bond_order": 0.94, "charge": 0.43, "angle_from_the_leaving_atom": 69}, {"atoms": "Ge2–Ge4", "group": "GeH₃", "length_ang": 2.448, "bond_order": 0.94, "charge": 0.26, "angle_from_the_leaving_atom": 74}, {"atoms": "Ge2–F6", "group": "F", "length_ang": 1.833, "bond_order": 0.56, "charge": -0.62, "hydrogen_bonds_accepted": 0, "angle_from_the_leaving_atom": 167}]}, {"point": "intermediate 1", "what": "an intermediate with the bond broken and a new group on the centre", "molecules": "Ge₂SiH₇OF + GeH₃⁻ + HF + 3 H₂O", "free_energy_at_25_C_kJ_per_mol": {"ωB97M-V": 124.4, "PBE0-D3(BJ)": 126.5, "r²SCAN-D4": 118.1, "LC-ωPBE-D3(BJ)": 145.0, "ωB97M-V in C-PCM": 117.2}, "energy_without_thermal_terms_by_ωB97M-V_kJ_per_mol": 48.6, "centre": "Ge2", "centre's_charge": 0.9, "centre's_neighbours": [{"atoms": "Ge2–Ge5", "group": "GeH₃, which leaves", "length_ang": 3.692, "bond_order": 0.06, "charge": -0.37}, {"atoms": "Ge2–O1", "group": "OH", "length_ang": 1.818, "bond_order": 0.77, "charge": -0.84, "hydrogen_bonds_accepted": 1, "angle_from_the_leaving_atom": 92}, {"atoms": "Ge2–Si3", "group": "SiH₃", "length_ang": 2.407, "bond_order": 0.94, "charge": 0.43, "angle_from_the_leaving_atom": 72}, {"atoms": "Ge2–Ge4", "group": "GeH₃", "length_ang": 2.451, "bond_order": 0.94, "charge": 0.26, "angle_from_the_leaving_atom": 76}, {"atoms": "Ge2–F6", "group": "F", "length_ang": 1.838, "bond_order": 0.55, "charge": -0.62, "hydrogen_bonds_accepted": 0, "angle_from_the_leaving_atom": 169}]}, {"point": "saddle 1", "what": "Between the two ends of its descents, Ge2–F7 forms, H21 moves from O9 to O8, H24 moves from O10 to O9 and H27 moves from F7 to O10.", "unstable_mode_per_cm": "580i", "that_mode_mostly_changes": ["O10–H24", "O9–H24"], "free_energy_at_25_C_kJ_per_mol": {"ωB97M-V": 146.9, "PBE0-D3(BJ)": 157.7, "r²SCAN-D4": 136.5, "LC-ωPBE-D3(BJ)": 172.8, "ωB97M-V in C-PCM": 155.3}, "energy_without_thermal_terms_by_ωB97M-V_kJ_per_mol": 77.4, "centre": "Ge2", "centre's_charge": 0.95, "centre's_neighbours": [{"atoms": "Ge2–Ge5", "group": "GeH₃, which leaves", "length_ang": 4.499, "bond_order": 0, "charge": -0.42}, {"atoms": "Ge2–O1", "group": "OH", "length_ang": 1.835, "bond_order": 0.71, "charge": -0.9, "hydrogen_bonds_accepted": 0, "angle_from_the_leaving_atom": 175}, {"atoms": "Ge2–Si3", "group": "SiH₃", "length_ang": 2.395, "bond_order": 0.93, "charge": 0.41, "angle_from_the_leaving_atom": 70}, {"atoms": "Ge2–Ge4", "group": "GeH₃", "length_ang": 2.443, "bond_order": 0.93, "charge": 0.24, "angle_from_the_leaving_atom": 65}, {"atoms": "Ge2–F6", "group": "F", "length_ang": 1.874, "bond_order": 0.49, "charge": -0.66, "hydrogen_bonds_accepted": 0, "angle_from_the_leaving_atom": 93}, {"atoms": "Ge2–F7", "group": "F", "length_ang": 2.279, "bond_order": 0.2, "charge": -0.64, "hydrogen_bonds_accepted": 2, "angle_from_the_leaving_atom": 94}], "other_changing_bonds": [{"atoms": "F7–H27", "length_ang": 1.487, "bond_order": 0.17}, {"atoms": "O8–H21", "length_ang": 1.565, "bond_order": 0.18}, {"atoms": "O9–H21", "length_ang": 1.025, "bond_order": 0.66}, {"atoms": "O9–H24", "length_ang": 1.193, "bond_order": 0.43}, {"atoms": "O10–H24", "length_ang": 1.227, "bond_order": 0.4}, {"atoms": "O10–H27", "length_ang": 1.022, "bond_order": 0.66}]}, {"point": "intermediate 2", "what": "an intermediate with the bond broken and a new group on the centre", "molecules": "Ge₂SiH₇OF₂⁻ + GeH₃⁻ + H₃O⁺ + 2 H₂O", "free_energy_at_25_C_kJ_per_mol": {"ωB97M-V": 135.3, "PBE0-D3(BJ)": 146.8, "r²SCAN-D4": 131.5, "LC-ωPBE-D3(BJ)": 158.6, "ωB97M-V in C-PCM": 134.9}, "energy_without_thermal_terms_by_ωB97M-V_kJ_per_mol": 70.6, "centre": "Ge2", "centre's_charge": 0.96, "centre's_neighbours": [{"atoms": "Ge2–Ge5", "group": "GeH₃, which leaves", "length_ang": 4.381, "bond_order": 0, "charge": -0.4}, {"atoms": "Ge2–O1", "group": "OH", "length_ang": 1.836, "bond_order": 0.71, "charge": -0.89, "hydrogen_bonds_accepted": 0, "angle_from_the_leaving_atom": 180}, {"atoms": "Ge2–Si3", "group": "SiH₃", "length_ang": 2.392, "bond_order": 0.93, "charge": 0.41, "angle_from_the_leaving_atom": 67}, {"atoms": "Ge2–Ge4", "group": "GeH₃", "length_ang": 2.44, "bond_order": 0.93, "charge": 0.24, "angle_from_the_leaving_atom": 67}, {"atoms": "Ge2–F6", "group": "F", "length_ang": 1.905, "bond_order": 0.46, "charge": -0.67, "hydrogen_bonds_accepted": 0, "angle_from_the_leaving_atom": 89}, {"atoms": "Ge2–F7", "group": "F", "length_ang": 2.15, "bond_order": 0.25, "charge": -0.64, "hydrogen_bonds_accepted": 1, "angle_from_the_leaving_atom": 97}], "imaginary_modes_counted_as_real_per_cm": ["28i"]}, {"point": "saddle 2", "what": "Between the two ends of its descents, H22 moves from O8 to O9 and H25 moves from O9 to Ge5.", "unstable_mode_per_cm": "244i", "that_mode_mostly_changes": ["Ge5–H25", "O8–H22", "O9–H25", "O9–H22"], "free_energy_at_25_C_kJ_per_mol": {"ωB97M-V": 147.0, "PBE0-D3(BJ)": 155.4, "r²SCAN-D4": 136.5, "LC-ωPBE-D3(BJ)": 165.5, "ωB97M-V in C-PCM": 144.4}, "energy_without_thermal_terms_by_ωB97M-V_kJ_per_mol": 84.0, "centre": "Ge2", "centre's_charge": 0.98, "centre's_neighbours": [{"atoms": "Ge2–Ge5", "group": "GeH₃, which leaves", "length_ang": 4.384, "bond_order": 0, "charge": -0.28}, {"atoms": "Ge2–O1", "group": "OH", "length_ang": 1.839, "bond_order": 0.71, "charge": -0.9, "hydrogen_bonds_accepted": 0, "angle_from_the_leaving_atom": 179}, {"atoms": "Ge2–Si3", "group": "SiH₃", "length_ang": 2.395, "bond_order": 0.93, "charge": 0.4, "angle_from_the_leaving_atom": 66}, {"atoms": "Ge2–Ge4", "group": "GeH₃", "length_ang": 2.441, "bond_order": 0.93, "charge": 0.23, "angle_from_the_leaving_atom": 66}, {"atoms": "Ge2–F6", "group": "F", "length_ang": 1.937, "bond_order": 0.42, "charge": -0.69, "hydrogen_bonds_accepted": 0, "angle_from_the_leaving_atom": 90}, {"atoms": "Ge2–F7", "group": "F", "length_ang": 2.04, "bond_order": 0.32, "charge": -0.66, "hydrogen_bonds_accepted": 1, "angle_from_the_leaving_atom": 97}], "other_changing_bonds": [{"atoms": "Ge5–H25", "length_ang": 2.042, "bond_order": 0.35}, {"atoms": "O8–H22", "length_ang": 1.371, "bond_order": 0.29}, {"atoms": "O9–H22", "length_ang": 1.093, "bond_order": 0.55}, {"atoms": "O9–H25", "length_ang": 1.1, "bond_order": 0.55}]}, {"point": "the products' complex", "molecules": "Ge₂SiH₇OF + GeH₄ + F⁻ + 3 H₂O", "free_energy_at_25_C_kJ_per_mol": {"ωB97M-V": 24.8, "PBE0-D3(BJ)": 42.7, "r²SCAN-D4": 26.9, "LC-ωPBE-D3(BJ)": 33.2, "ωB97M-V in C-PCM": 38.6}, "energy_without_thermal_terms_by_ωB97M-V_kJ_per_mol": -41.8, "centre": "Ge2", "centre's_charge": 0.92, "centre's_neighbours": [{"atoms": "Ge2–Ge5", "group": "GeH₄, which leaves", "length_ang": 4.12, "bond_order": 0, "charge": 0.39}, {"atoms": "Ge2–O1", "group": "OH", "length_ang": 1.791, "bond_order": 0.83, "charge": -0.88, "hydrogen_bonds_accepted": 0}, {"atoms": "Ge2–Si3", "group": "SiH₃", "length_ang": 2.407, "bond_order": 0.95, "charge": 0.44}, {"atoms": "Ge2–Ge4", "group": "GeH₃", "length_ang": 2.451, "bond_order": 0.93, "charge": 0.26}, {"atoms": "Ge2–F6", "group": "F", "length_ang": 1.842, "bond_order": 0.55, "charge": -0.6, "hydrogen_bonds_accepted": 1}]}], "barrier": {"at_25_C_kJ_per_mol": {"ωB97M-V": 147.0, "PBE0-D3(BJ)": 157.7, "r²SCAN-D4": 136.5, "LC-ωPBE-D3(BJ)": 172.8, "ωB97M-V in C-PCM": 155.3}, "range_over_the_methods_kJ_per_mol": 36.3, "that_range_as_percent_of_ωB97M-V's_barrier": 25, "by_ωB97M-V_it_runs": "from the separate reactants to saddle 2", "its_parts_by_ωB97M-V_kJ_per_mol": {"energy_in_a_vacuum": 79.0, "the_continuum": 5.0, "zero_point_energy": -1.3, "thermal_enthalpy": -5.2, "minus_T_times_entropy": 69.5}, "the_same_rise_by_the_structures'_B3LYP-D4_kJ_per_mol": 167.8}, "rates": [{"celsius": 25, "barrier_by_ωB97M-V_kJ_per_mol": 147.0, "log10_of_the_rate_per_second_with_1_mol_per_L_of_etchant": {"ωB97M-V": -13.0, "PBE0-D3(BJ)": -14.8, "r²SCAN-D4": -11.1, "LC-ωPBE-D3(BJ)": -17.5, "ωB97M-V in C-PCM": -14.4}, "log10_of_the_dilute_rate_constant_from_the_separate_reactants_by_ωB97M-V_L_per_mol_s": -13.0}, {"celsius": 80, "barrier_by_ωB97M-V_kJ_per_mol": 159.5, "log10_of_the_rate_per_second_with_1_mol_per_L_of_etchant": {"ωB97M-V": -10.7, "PBE0-D3(BJ)": -12.3, "r²SCAN-D4": -9.2, "LC-ωPBE-D3(BJ)": -14.6, "ωB97M-V in C-PCM": -12.0}}], "another_path": {"mechanism": "direct: no adduct of the new group was found to lie on the path", "points": ["the reactants' complex", "held point 1", "intermediate 1", {"point": "saddle 3", "what": "Between the two ends of its descents, H22 moves from O1 to Ge5.", "unstable_mode_per_cm": "1366i", "that_mode_mostly_changes": ["O1–H22", "Ge5–H22"], "free_energy_at_25_C_kJ_per_mol": {"ωB97M-V": 153.5, "PBE0-D3(BJ)": 147.7, "r²SCAN-D4": 132.6, "LC-ωPBE-D3(BJ)": 165.2, "ωB97M-V in C-PCM": 145.3}, "energy_without_thermal_terms_by_ωB97M-V_kJ_per_mol": 104.5, "centre": "Ge2", "centre's_charge": 0.9, "centre's_neighbours": [{"atoms": "Ge2–Ge5", "group": "GeH₄, which leaves", "length_ang": 4.149, "bond_order": 0, "charge": -0.06}, {"atoms": "Ge2–O1", "group": "O", "length_ang": 1.765, "bond_order": 0.93, "charge": -0.93, "hydrogen_bonds_accepted": 2, "angle_from_the_leaving_atom": 43}, {"atoms": "Ge2–Si3", "group": "SiH₃", "length_ang": 2.412, "bond_order": 0.93, "charge": 0.4, "angle_from_the_leaving_atom": 71}, {"atoms": "Ge2–Ge4", "group": "GeH₃", "length_ang": 2.448, "bond_order": 0.94, "charge": 0.26, "angle_from_the_leaving_atom": 149}, {"atoms": "Ge2–F6", "group": "F", "length_ang": 1.864, "bond_order": 0.51, "charge": -0.6, "hydrogen_bonds_accepted": 1, "angle_from_the_leaving_atom": 102}], "other_changing_bonds": [{"atoms": "O1–H22", "length_ang": 1.311, "bond_order": 0.33}, {"atoms": "Ge5–H22", "length_ang": 1.788, "bond_order": 0.61}], "other_imaginary_modes_counted_as_real_per_cm": ["19i"]}, "the products' complex"], "barrier_at_25_C_kJ_per_mol": {"ωB97M-V": 153.5, "PBE0-D3(BJ)": 147.7, "r²SCAN-D4": 132.6, "LC-ωPBE-D3(BJ)": 165.2, "ωB97M-V in C-PCM": 145.3}}, "net_reaction": {"about": "That bond's reaction with the neutral reagent, between separate molecules in the continuum with no explicit water, each at 1 mol/L but for water, which is pure. Against eight measured equilibria, ωB97M-V's net reactions are 28 kJ/mol (109%) too favourable for the four in which HF replaces a borate's OH, and 6 (47%) off on average for the rest. Against the NBS tables (Wagman et al., J. Phys. Chem. Ref. Data 11, Suppl. 2, 1982), ωB97M-V in SMD hydrates a lone HF 14 kJ/mol (43%) too weakly, and a water 4 kJ/mol (16%) too strongly, which by itself makes the side with HF too high.", "smiles": "F + [OH][Ge]([SiH3])([GeH3])[GeH3] >> [GeH4] + [OH][Ge]([F])([SiH3])[GeH3]", "free_energy_at_25_C_kJ_per_mol": {"ωB97M-V": -44.2, "PBE0-D3(BJ)": -28.2, "r²SCAN-D4": -43.3, "LC-ωPBE-D3(BJ)": -37.6, "CCSD(T)": -32.7, "ωB97M-V in C-PCM": -42.3}, "energy_without_thermal_terms_by_ωB97M-V_kJ_per_mol": -34.3}, "other_saddles_or_held_points": {"about": "These are the structures' own B3LYP-D4 energies, with no thermal terms, above the reactants' complex. None is on the paths above.", "list": [{"between": ["the reactants' complex", "an adduct"], "is_a_saddle": false, "energy_kJ_per_mol": 42.0, "changing_bonds_ang": ["Ge–F 3.77"]}, {"between": ["intermediate 1", "an adduct"], "is_a_saddle": false, "energy_kJ_per_mol": 128.0, "changing_bonds_ang": ["Ge–Ge 4.00"]}, {"between": ["the reactants' complex", "the products' complex"], "is_a_saddle": true, "energy_kJ_per_mol": 164.2, "changing_bonds_ang": ["Ge–Ge 3.64", "Ge–F 1.83", "Ge–H 3.75", "F–H 0.94"]}]}, "starts_in_the_search": 9283, "series": ["Ge(OH)–GeH₃, with SiH₃ or GeH₃ on the centre, in which what changes is the number of GeH₃ groups on the centre", "Ge(GeH₃)(SiH₃)(OH)–GeH₃ with each etchant"], "structures_ang": {"the separate cluster": ["O 1.794 0.904 -0.881", "Ge 0.295 0.098 -0.149", "Si 0.774 -2.224 -0.500", "Ge 0.192 0.731 2.215", "Ge -1.657 0.904 -1.389", "H 1.744 1.869 -0.801", "H 2.038 -2.598 0.186", "H -0.338 -3.040 0.052", "H 0.911 -2.511 -1.952", "H 1.467 0.281 2.959", "H 0.060 2.263 2.347", "H -1.031 0.071 2.883", "H -1.790 2.432 -1.224", "H -2.940 0.237 -0.854", "H -1.519 0.582 -2.892"], "the reactants' complex": ["O -0.739 0.834 0.500", "Ge -1.585 -0.381 -0.607", "Si -3.215 -1.348 0.858", "Ge 0.101 -1.992 -1.354", "Ge -2.536 0.877 -2.477", "F 3.135 1.926 0.178", "F 1.116 2.285 -0.851", "O 2.351 2.000 2.819", "O 0.956 -0.412 2.272", "O 3.195 -0.723 0.599", "H -0.089 1.375 -0.004", "H -4.162 -0.309 1.341", "H -3.975 -2.394 0.127", "H -2.544 -1.968 2.030", "H 1.327 -1.248 -1.925", "H -0.484 -2.894 -2.460", "H 0.572 -2.886 -0.188", "H -3.511 1.957 -1.965", "H -3.301 -0.077 -3.418", "H -1.413 1.565 -3.279", "H 2.075 2.124 -0.376", "H 1.821 1.174 2.784", "H 2.696 2.072 1.904", "H 0.306 0.009 1.658", "H 1.712 -0.651 1.689", "H 3.229 0.240 0.385", "H 2.961 -1.154 -0.237"], "held point 1": ["O 0.579 0.378 1.789", "Ge -0.887 1.307 1.259", "Si -0.095 3.367 0.309", "Ge -2.592 -0.203 0.362", "Ge 0.027 0.832 -2.602", "F -1.569 1.811 2.884", "F 0.311 -3.579 0.258", "O 1.608 -2.245 -1.238", "O 2.537 -0.035 -0.059", "O -0.199 -2.130 2.503", "H 0.327 -0.542 2.068", "H 0.016 4.352 1.419", "H -1.071 3.864 -0.687", "H 1.240 3.168 -0.299", "H -1.913 -1.371 -0.367", "H -3.504 0.573 -0.603", "H -3.423 -0.741 1.546", "H 1.625 1.029 -2.499", "H 0.151 -0.744 -2.946", "H -0.018 1.252 -4.153", "H 0.866 -2.986 -0.402", "H 2.002 -1.462 -0.750", "H 1.042 -1.830 -1.923", "H 2.329 0.546 -0.813", "H 1.838 0.169 0.614", "H -0.065 -2.684 1.703", "H -1.161 -2.097 2.625"], "intermediate 1": ["O 1.495 -0.970 -0.775", "Ge -0.149 -1.213 -1.510", "Si -0.484 0.417 -3.249", "Ge -1.773 -2.032 0.132", "Ge -1.427 1.863 0.082", "F 0.189 -2.742 -2.472", "F 2.657 1.921 1.925", "O 1.518 -1.883 1.770", "O 1.911 1.626 -0.318", "O 0.592 0.410 2.948", "H 1.332 0.998 2.684", "H -0.328 -0.286 -4.552", "H 0.530 1.491 -3.154", "H -1.856 0.966 -3.160", "H -3.172 -2.009 -0.507", "H -1.377 -3.484 0.465", "H -1.754 -1.177 1.406", "H -2.791 1.121 -0.277", "H -2.049 3.336 0.048", "H -1.595 1.679 1.668", "H 2.342 1.795 0.924", "H 1.116 -1.104 2.232", "H 1.535 -1.363 0.140", "H 1.898 0.647 -0.516", "H 0.933 1.828 -0.306", "H -0.180 0.775 2.475", "H 0.888 -2.608 1.898"], "saddle 1": ["O 3.093 -1.017 -0.687", "Ge 1.931 -0.130 0.421", "Si 1.200 -1.497 2.246", "Ge 0.970 1.844 -0.651", "Ge -1.168 2.057 2.842", "F 3.358 0.728 1.281", "F 0.390 -1.368 -0.714", "O -2.093 -0.730 0.029", "O -2.427 0.200 -2.348", "O -0.285 -0.689 -3.024", "H 2.574 -1.623 -1.239", "H -0.271 -1.652 2.280", "H 1.680 -0.957 3.543", "H 1.814 -2.841 2.047", "H 1.463 3.114 0.070", "H 1.463 1.887 -2.114", "H -0.565 1.821 -0.644", "H -2.135 1.221 1.851", "H 0.143 1.263 2.348", "H -1.418 1.028 4.059", "H -2.405 -0.091 -1.366", "H -1.154 -0.998 -0.138", "H -2.044 -0.039 0.725", "H -1.385 -0.215 -2.756", "H -2.395 1.172 -2.349", "H -0.396 -1.470 -3.591", "H 0.061 -1.017 -2.121"], "intermediate 2": ["O 0.310 0.796 3.633", "Ge -0.321 0.901 1.912", "Si -2.366 -0.293 1.578", "Ge 1.373 1.628 0.314", "Ge -1.819 1.155 -2.197", "F -1.078 2.614 2.256", "F 0.549 -1.060 1.759", "O 1.051 -2.282 -0.278", "O -0.748 -2.011 -2.081", "O 3.290 -1.383 -1.272", "H 0.081 1.622 4.087", "H -2.276 -1.162 0.382", "H -2.586 -1.153 2.774", "H -3.529 0.620 1.439", "H 2.770 1.332 0.903", "H 1.237 0.866 -1.016", "H 1.263 3.142 0.040", "H -1.084 2.417 -2.854", "H -1.775 1.747 -0.711", "H -3.298 1.690 -2.505", "H 0.813 -1.737 0.587", "H 0.328 -2.140 -0.997", "H 1.926 -1.931 -0.646", "H -0.389 -2.245 -2.952", "H -1.071 -1.064 -2.183", "H 3.282 -0.413 -1.213", "H 4.068 -1.657 -0.759"], "saddle 2": ["O 0.257 0.747 3.750", "Ge -0.293 0.809 1.996", "Si -2.381 -0.290 1.584", "Ge 1.408 1.649 0.461", "Ge -1.643 1.054 -2.168", "F -1.087 2.542 2.340", "F 0.563 -1.038 1.861", "O 0.972 -2.301 -0.349", "O -0.798 -1.968 -2.030", "O 3.280 -1.291 -1.412", "H -0.024 1.573 4.173", "H -2.269 -1.241 0.453", "H -2.730 -1.062 2.809", "H -3.483 0.667 1.309", "H 2.805 1.366 1.058", "H 1.323 0.942 -0.904", "H 1.274 3.170 0.234", "H -0.805 2.124 -2.990", "H -1.663 1.843 -0.792", "H -3.084 1.502 -2.671", "H 0.797 -1.800 0.498", "H -0.009 -2.090 -1.283", "H 1.827 -1.948 -0.703", "H -0.427 -2.208 -2.898", "H -1.085 -0.908 -2.098", "H 3.198 -0.327 -1.322", "H 4.078 -1.515 -0.907"], "the products' complex": ["O 0.141 0.116 1.318", "Ge -1.103 -1.063 0.796", "Si -3.158 -0.430 1.877", "Ge -0.945 -1.751 -1.551", "Ge -0.841 2.727 -0.797", "F -0.562 -2.574 1.700", "F 2.472 -0.247 0.225", "O 2.331 -0.059 -2.389", "O 2.251 -2.780 1.029", "O 2.938 2.315 0.704", "H -1.350 3.900 -1.659", "H -3.828 -1.658 2.371", "H -2.851 0.479 3.008", "H -4.028 0.257 0.892", "H -0.873 -0.505 -2.446", "H 0.308 -2.622 -1.733", "H -2.207 -2.566 -1.886", "H -2.025 1.815 -0.436", "H -0.203 3.285 0.487", "H 0.204 1.928 -1.589", "H 2.058 2.715 0.630", "H 1.020 -0.019 0.865", "H 2.367 -0.138 -1.400", "H 1.320 -2.826 1.307", "H 2.364 -1.847 0.724", "H 2.784 1.353 0.528", "H 1.415 0.196 -2.575"], "saddle 3": ["O 0.927 0.699 0.443", "Ge -0.420 -0.247 1.080", "Si -1.260 0.628 3.165", "Ge -0.106 -2.647 0.713", "Ge 1.270 3.480 1.764", "F -1.829 0.166 -0.068", "F 2.801 -1.473 -2.577", "O -1.277 -0.233 -2.686", "O -1.008 -2.964 -3.183", "O 1.352 0.394 -2.119", "H 1.225 0.521 -1.121", "H -2.211 -0.351 3.751", "H -1.963 1.912 2.920", "H -0.130 0.841 4.103", "H 0.619 -3.247 1.933", "H -1.475 -3.331 0.543", "H 0.750 -2.865 -0.548", "H 1.874 4.631 0.880", "H 2.213 3.548 3.020", "H -0.017 4.184 2.327", "H 0.443 0.204 -2.450", "H 1.060 1.881 0.993", "H -1.837 0.293 -3.278", "H -0.452 -3.280 -2.455", "H -1.121 -2.004 -3.002", "H 2.174 -0.686 -2.372", "H -1.602 -0.054 -1.776"]}, "run_times": ["search by a learned potential (OrbMol-v2) plus a model of solvation (27 atoms): 937 s on 32 vCPUs (AMD EPYC).", "convergence of saddles, with the descents to their ends, by B3LYP-D4 in C-PCM water, in PySCF, 7 runs (27 atoms): 449 to 5,722 s each on 16 vCPUs (AMD EPYC, Intel Xeon).", "relaxation of the lowest candidates by B3LYP-D4 in C-PCM water, in PySCF, 5 runs (27 atoms): 66 to 612 s each on 16 vCPUs (AMD EPYC, Intel Xeon).", "vibrations by B3LYP-D4 in C-PCM water, in PySCF, 8 runs (27 atoms): 666 to 881 s each on 32 vCPUs (AMD EPYC, Intel Xeon).", "def2-TZVPD single points in PySCF, in four functionals in SMD water, and in ωB97M-V also in C-PCM and a vacuum, 10 runs (27 atoms): 512 to 773 s each on 8 vCPUs (AMD EPYC, Intel Xeon).", "search by a learned potential (OrbMol-v2) plus a model of solvation, 3 runs (12 to 15 atoms): 79 to 333 s each on 16 vCPUs (AMD EPYC, Intel Xeon).", "relaxation of the lowest candidates by B3LYP-D4 in C-PCM water, in PySCF (15 atoms): 194 s on 8 vCPUs (AMD EPYC).", "vibrations by B3LYP-D4 in C-PCM water, in PySCF, 2 runs (12 to 15 atoms): 90 to 209 s each on 16 vCPUs (AMD EPYC, Intel Xeon).", "relaxation of the lowest candidates by B3LYP-D4 in C-PCM water, in PySCF, 4 runs (2 to 12 atoms): 12 to 178 s each on 4 vCPUs (AMD EPYC).", "vibrations by B3LYP-D4 in C-PCM water, in PySCF, 3 runs (2 to 12 atoms): 7 to 189 s each on 4 vCPUs (AMD EPYC).", "search by a learned potential (OrbMol-v2) plus a model of solvation, 2 runs (2 to 5 atoms): 11 to 15 s each on 4 vCPUs (AMD EPYC).", "def2-TZVPD single points in PySCF, in four functionals in SMD water, and in ωB97M-V also in C-PCM and a vacuum, 5 runs (2 to 15 atoms): 11 to 253 s each on 4 vCPUs (AMD EPYC, Intel Xeon)."]}